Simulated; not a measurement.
{"formula": "La6RhIrPt2", "space_group": "R3", "property": "plasma frequency and Fermi velocity", "method": {"name": "r²SCAN", "program": "The DFT code and BoltzTraP2 26.3.1", "known_error": "In our tests on 28 metals, its plasma frequencies missed the measured ones by 13% in the median and were mostly too high, most of all in the magnets Fe and FeSn, at 1.7 and 2.6 times the measured."}, "notes": ["BoltzTraP2 interpolated the bands from 980 irreducible k-points. The sums over the Fermi surface are at 300 K, without spin–orbit coupling. The plasma frequency is Drude's, unscreened. All electrons are taken to have one mean free path λ, which isn't calculated. Correlations that make electrons heavier are left out."], "values": {"plasma_frequency_eV": 2.1, "rms_fermi_velocity_1e5_m_per_s": 2.69, "resistivity_times_mean_free_path_1e-16_ohm_m2": 33.1, "lowest_plasma_frequency_eV": 2.05, "highest_plasma_frequency_eV": 2.17, "resistivity_times_mean_free_path_along_best_axis_1e-16_ohm_m2": 32.3, "resistivity_times_mean_free_path_along_worst_axis_1e-16_ohm_m2": 33.5}, "structure": {"cell": {"a": 7.288, "c": 20.268}, "sites": [["La", "9b", 0.0055, 0.3485, 0], ["La", "9b", 0.0125, 0.6818, 0.8335], ["Rh", "3a", 0, 0, 0.747], ["Ir", "3a", 0, 0, 0.2471], ["Pt", "3a", 0, 0, 0.423], ["Pt", "3a", 0, 0, 0.922]], "relaxed_in": "r²SCAN", "starting_structure": "a calculated one from the Alexandria database"}, "ground_state": {"method": "r²SCAN", "program": "dft", "energy_above_hull_meV_per_atom": 46, "magnetic_order": "none"}, "notes_on_the_results": {"notes": ["The plasma frequency is 2.05 eV in the ab plane and 2.17 along c, with a root mean square of 2.10. On their own k-mesh, these sums have 0.72 states per eV and atom at the Fermi level.", "The resistivity times λ is 33.5 × 10⁻¹⁶ Ω m² in the ab plane and 32.3 along c, with a harmonic mean of 33.1."]}, "run_times": {"this_property": ["r²SCAN single point with band energies, 7 runs (10 atoms, 196 k-points): from 23 s (bands at 56 k-points) to 2.1 min (bands at 980 k-points) on 16 vCPUs (AMD EPYC), summing to 7.2 min.", "BoltzTraP2, band interpolation and Boltzmann transport, 4 runs (10 atoms, 6 bands): from 4 s (56 irreducible k-points) to 7 s (980 irreducible k-points) on 4 vCPUs (AMD EPYC), summing to 19 s.", "Together these used 1.9 vCPU-hours."]}}